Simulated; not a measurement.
{"formula": "Zr6FeCu", "space_group": "I4/mmm", "property": "electric field gradients and quadrupole couplings", "method": {"name": "r²SCAN", "program": "dft", "known_error": "In our tests on 74 crystals, none a known magnet or with a U, 83 quadrupole couplings lay typically 10% from the measured ones, but small ones can be far off, and in four salts with nearly degenerate d orbitals Fe's Mössbauer splittings were mostly 1.6 to 3 times too large."}, "notes": ["The gradients are for atoms at rest. Vzz is the tensor's principal value of largest size. A coupling is the size of eQVzz/h, for the isotope's tabulated quadrupole moment Q (Stone, IAEA, INDC(NDS)-0833, 2021). A site's number counts its element's sites in the structure's order.", "The gradients are those of the magnetic state, whose order, uneven filling of the orbitals or slight distortion can give a site a gradient or an asymmetry that the structure's symmetry forbids. Where it makes a site's atoms differ, the largest is given. An NQR line leaves out the hyperfine field of that order, which would split it.", "The remaining notes are on the crystal's structure and ground state.", "r²SCAN puts the magnetic metals Cr, Fe and Co too low in energy beside many of their compounds, so one that has been made can seem unstable, most of all where that element is among its competing phases.", "r²SCAN can give a metal moments that are too large, or that the real one lacks, and can choose the wrong order."], "caution": "Some of these results are doubtful; see the notes after them.", "values": {"sites": {"Zr1": {"Vzz_1e21_V_per_m2": 1.45, "asymmetry": 0.0, "isotope": "91Zr", "quadrupole_coupling_size_MHz": 6.19, "highest_NQR_line_MHz": 1.86}, "Zr2": {"Vzz_1e21_V_per_m2": 1.06, "asymmetry": 0.23, "isotope": "91Zr", "quadrupole_coupling_size_MHz": 4.5, "highest_NQR_line_MHz": 1.34}, "Fe": {"Vzz_1e21_V_per_m2": -1.33, "asymmetry": 0.13}, "Cu": {"Vzz_1e21_V_per_m2": -1.79, "asymmetry": 0.02, "Vzz_axis": "along c", "isotope": "63Cu", "quadrupole_coupling_size_MHz": 9.54, "highest_NQR_line_MHz": 4.77}}}, "structure": {"cell": {"a": 4.577, "c": 15.212}, "sites": [["Zr", "4e", 0, 0, 0.2483], ["Zr", "8g", 0, 0.5, 0.1069], ["Fe", "2a", 0, 0, 0], ["Cu", "2b", 0, 0, 0.5]], "relaxed_in": "r²SCAN", "starting_structure": "a calculated one from the Alexandria database"}, "ground_state": {"method": "r²SCAN", "program": "dft", "energy_above_hull_meV_per_atom": 61, "magnetic_order": "antiferromagnetic"}, "notes_on_the_results": {"notes": ["By Löwdin's projections, Cu's d orbitals hold 9.65 electrons, and dxy + dx²−y² − (dxz + dyz)/2 − dz² is −0.02, with z along the axis of Vzz. These counts move charge from anions to cations, so they compare only between sites with like neighbours, and to about 0.03 electron. A positive imbalance makes Vzz more positive, but uneven p orbitals, which aren't counted, often outweigh it.", "At Zr1, Zr2 and Fe, a coarser mesh of k-points may change the gradient by up to a quarter, or by 0.04 × 10²¹ V/m² where it is small."]}, "run_times": {"this_property": ["r²SCAN single point with electric field gradients, 2 runs (16 atoms, spin-polarised): 48 s (288 k-points) and 77 s (600 k-points) on 16 vCPUs (AMD EPYC).", "r²SCAN single point (16 atoms, 288 k-points, spin-polarised): 62 s on 16 vCPUs (AMD EPYC).", "Together these used 50 vCPU-minutes."]}}